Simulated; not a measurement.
{"formula": "La4FeBi2", "space_group": "I4/mmm", "property": "magnetic moments under pressure", "method": {"name": "r²SCAN+rVV10, from cells of slightly less and more volume with the shape and atoms relaxed, at 0 K", "program": "dft", "known_error": "In our tests of r²SCAN on three strongly magnetic metals, the net moment's fall with pressure was within 12% of the measured one in two of them, but three times too small in YFe₂, and in 29 crystals whose d ln m/d ln V was 1 or more, another meta-GGA found no magnetic order in half, and typically differed by a factor of two in the rest."}, "notes": ["The values leave out spin–orbit coupling.", "The remaining notes are on the crystal's structure and ground state.", "r²SCAN puts the magnetic metals Cr, Fe and Co too low in energy beside many of their compounds, so one that has been made can seem unstable, most of all where that element is among its competing phases."], "caution": "The crystal's structure or ground state is in some doubt; see the notes after the results.", "structure": {"cell": {"a": 4.96, "c": 17.814}, "sites": [["La", "4c", 0, 0.5, 0], ["La", "4e", 0, 0, 0.1676], ["Fe", "2a", 0, 0, 0], ["Bi", "4e", 0, 0, 0.3562]], "relaxed_in": "r²SCAN+rVV10", "starting_structure": "a calculated one from the Alexandria database"}, "values": {"log_moment_slope_with_log_volume": null, "hydrostatic_bulk_modulus_GPa": 54.6}, "ground_state": {"method": "r²SCAN+rVV10", "program": "dft", "energy_above_hull_meV_per_atom": 116, "magnetic_order": "ferromagnetic", "kind_of_order_is_decided_in_this_method": false}, "notes_on_the_results": {"notes": ["With 2% less and more volume (steps of 0.02 in ln V), and the shape and atoms relaxed, in the same magnetic order, the pressure changes by +1.14 and −1.04 GPa, which is a bulk modulus of 54.6 GPa. Each 1% of volume changes a by 0.36% and c by 0.29%.", "The moments are too weak for a slope, at 0.047 μB per atom. From the squeezed cell to the stretched one, the integral of the spin density's size is 0.047, 0.047 and 0.046 μB per atom.", "The remaining notes are on the crystal's structure and ground state.", "The magnetic order is undecided, since the lowest states are too close to rank with confidence. DFT often gives a metal weak moments that the real one lacks, so this one's may not be real."]}, "run_times": {"this_property": ["r²SCAN+rVV10 relaxation in a fixed cell, 8 runs (7 atoms, 392 k-points, spin-polarised): from 23 s (2 steps) to 58 s (3 steps) on 16 vCPUs (Intel Xeon), summing to 4.6 min."]}}